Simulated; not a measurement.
{"formula": "Ti5Pd3", "space_group": "P4/mmm", "property": "magnetic moments under pressure", "method": {"name": "r²SCAN, from cells of slightly less and more volume with the shape and atoms relaxed, at 0 K", "program": "dft", "known_error": "In our tests of r²SCAN on three strongly magnetic metals, the net moment's fall with pressure was within 12% of the measured one in two of them, but three times too small in YFe₂, and in 29 crystals whose d ln m/d ln V was 1 or more, another meta-GGA found no magnetic order in half, and typically differed by a factor of two in the rest."}, "notes": ["The remaining notes are on the crystal's structure and ground state.", "r²SCAN can give a metal moments that are too large, or that the real one lacks, and can choose the wrong order."], "caution": "The crystal's structure or ground state is in some doubt; see the notes after the results.", "structure": {"cell": {"a": 2.931, "c": 14.787}, "sites": [["Ti", "1a", 0, 0, 0], ["Ti", "2g", 0, 0, 0.2479], ["Ti", "2h", 0.5, 0.5, 0.3748], ["Pd", "1b", 0, 0, 0.5], ["Pd", "2h", 0.5, 0.5, 0.1281]], "relaxed_in": "r²SCAN", "starting_structure": "a calculated one from the Alexandria database"}, "values": {"log_moment_slope_with_log_volume": 2.09, "hydrostatic_bulk_modulus_GPa": 150}, "ground_state": {"method": "r²SCAN", "program": "dft", "energy_above_hull_meV_per_atom": 16, "magnetic_order": "antiferromagnetic", "kind_of_order_is_decided_in_this_method": false}, "notes_on_the_results": {"notes": ["With 2% less and more volume (steps of 0.02 in ln V), and the shape and atoms relaxed, in the same magnetic order, the pressure changes by +3.14 and −2.87 GPa, which is a bulk modulus of 150 GPa. Each 1% of volume changes a by 0.40% and c by 0.21%.", "The integral of the spin density's size, which is 0.13 μB per atom, changes by −3.98% when squeezed and by +4.37% when stretched, so d ln m/d ln V is 2.09.", "The remaining notes are on the crystal's structure and ground state.", "The magnetic order is undecided, since the lowest states are too close to rank with confidence.", "In its magnetic order, a distortion shifts atoms by up to 0.05 Å, which is averaged out in the structure that is given."]}, "run_times": {"this_property": ["r²SCAN relaxation in a fixed cell, 8 runs (32 atoms, 208 k-points, spin-polarised): from 2.7 min (2 steps) to 4.7 min (4 steps) on 16 vCPUs (AMD EPYC), summing to 28 min."]}}